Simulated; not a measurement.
{"formula": "YMn7O12", "space_group": "Im-3", "property": "surface energy and work function", "of": {"face": "(1 0 0)", "terminations": ["2 O, with 2 O at 0.16 Å and 4 Mn at 0.56 Å beneath it as cut", "YMn3O4, with 2 O at 1.29 Å beneath it as cut"]}, "method": {"name": "r²SCAN on a slab", "program": "dft", "known_error": "In our r²SCAN tests on four faces of Fe and Ni, work functions were 0.25 to 1.0 eV too low, and Fe's mean surface energy matched measurement; other magnets' are untested."}, "notes": ["The slab was started in the crystal's magnetic order, and no other was tried at the face.", "The surface stress is rough: in our test on one face of a metal, it went from 0.8 to 1.9 N/m with the mesh and the thickness.", "The moments are sizes, for each element's outermost atoms, however deep those lie. Each is within a sphere whose radius is about 0.4 of its atom's shortest bond, so a change in that bond at the face changes the value by that alone.", "The cut breaks 14.6 Mn–O (1.93 to 1.98 Å) and 7.3 Y–O (2.60 Å) bonds per nm², for the two new faces together.", "The slab's two sides differ, so its energy and stress are their means, and any pair of numbers is in the order of the terminations.", "The slab's atoms weren't shaken in DFT, so any distortion that orders the orbitals at the face may have been missed. In our tests with a U on six faces whose ions have a choice of orbitals, shaking lowered two surface energies, by 12 and 23%.", "The slab is bare and stoichiometric. A learned potential (PET-OMat) chose its cut and starting positions, from which r²SCAN relaxed it, with its middle held. A reconstruction may have been missed, and no other thickness was tried.", "The remaining notes are on the crystal's structure and ground state.", "Without a U, r²SCAN can turn an insulating oxide or halide with moments into a metal.", "r²SCAN can give a metal moments that are too large, or that the real one lacks, and can choose the wrong order.", "r²SCAN's large moments on Mn made several metals' volumes over 5% too large in our tests."], "caution": "Some of these results are doubtful; see the notes after them.", "values": {"mean_surface_energy_J_per_m2": 1.42, "work_function_eV": [5.27, 2.86], "mean_tensile_surface_stress_averaged_over_directions_N_per_m": 2.6, "outer_atoms_move_out_from_slab_middle_A": [{"O": -0.15}, {"Y": -0.28, "Mn": {"least": -0.22, "greatest": 0.03}, "O": {"least": 0.0, "greatest": 0.13}}], "moment_within_spheres_of_topmost_atoms_μB": [{"Mn": 3.09}, {"Mn": {"least": 3.28, "greatest": 3.95}}], "their_moment_within_spheres_in_the_crystal_μB": [{"Mn": 3.36}, {"Mn": 3.43}]}, "structure": {"cell": {"a": 7.403}, "sites": [["Y", "2a", 0, 0, 0], ["Mn", "6b", 0, 0.5, 0.5], ["Mn", "8c", 0.25, 0.25, 0.25], ["O", "24g", 0, 0.1736, 0.3049]], "relaxed_in": "r²SCAN", "starting_structure": "a calculated one from the Open Quantum Materials Database", "slab": {"atoms": 60, "thickness_A": 11.1, "surface_cell": {"a": 7.4, "b": 7.4, "gamma": 90.0}}}, "ground_state": {"method": "r²SCAN", "program": "dft", "energy_above_hull_meV_per_atom": 45, "magnetic_order": "ferromagnetic"}, "notes_on_the_results": {"notes": ["Relaxing forms new Mn–O bonds of 2.04 Å in place of severed ones.", "In r²SCAN+U (U = 1.7 eV on Mn) the crystal is a metal. Here it's relaxed and cut without the U, which our slabs keep only for closed shells, or for magnets with a clear gap. The slab's d or f electrons may still have settled in other orbitals than the crystal's, which isn't checked directly.", "The remaining notes are on the crystal's structure and ground state.", "The Mn ions lie on a symmetry axis and, by a rough count from the net moment, may have their d level partly filled, and no run started from a Jahn–Teller distortion that alternates from ion to ion. So r²SCAN could have missed a gap that needs such a distortion, or an order of the orbitals or charges."]}, "run_times": {"this_property": ["The learned potential PET-OMat, first guess at the structure, which DFT may not use (20 atoms): 10 s on 4 vCPUs (AMD EPYC).", "The learned potential PET-OMat, screening and relaxations of candidate slabs, 4 runs: from 2.3 min (at most 96 atoms, 1 face) to 3.7 min (at most 148 atoms, 5 faces) on 16 vCPUs (AMD EPYC), summing to 11 min.", "r²SCAN relaxation in a fixed cell, 3 runs (spin-polarised, cell with vacuum): from 95 s (40 atoms, 36 k-points, 5 steps) to 7.4 min (80 atoms, 24 k-points, 7 steps) on 16 vCPUs (AMD EPYC), summing to 12 min.", "r²SCAN single point, 6 runs (spin-polarised): from 94 s (20 atoms, 1,152 k-points) to 8.4 min (80 atoms, 54 k-points, cell with vacuum) on 16 vCPUs (AMD EPYC), summing to 24 min.", "Together these used 13 vCPU-hours.", "These runs were for 3 cuts of its faces together."]}}